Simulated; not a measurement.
{"formula": "K3LiMn2Cl9", "space_group": "P-3m1", "property": "electric field gradients and quadrupole couplings", "method": {"name": "r²SCAN+U (U = 1.7 eV on Mn)", "program": "dft", "known_error": "In our tests on 74 crystals, none a known magnet or with a U, 83 quadrupole couplings lay typically 10% from the measured ones, but small ones can be far off, and in four salts with nearly degenerate d orbitals Fe's Mössbauer splittings were mostly 1.6 to 3 times too large."}, "notes": ["The gradients are for atoms at rest. Vzz is the tensor's principal value of largest size. A coupling is the size of eQVzz/h, for the isotope's tabulated quadrupole moment Q (Stone, IAEA, INDC(NDS)-0833, 2021). A site's number counts its element's sites in the structure's order.", "The gradients are those of the magnetic state, whose order, uneven filling of the orbitals or slight distortion can give a site a gradient or an asymmetry that the structure's symmetry forbids. Where it makes a site's atoms differ, the largest is given. An NQR line leaves out the hyperfine field of that order, which would split it.", "The remaining notes are on the crystal's structure and ground state.", "r²SCAN+U can choose the wrong magnetic order, or give one to a crystal that really has none."], "caution": "Some of these results are doubtful; see the notes after them.", "values": {"sites": {"K1": {"Vzz_1e21_V_per_m2": -0.41, "asymmetry": 0.0, "isotope": "39K", "quadrupole_coupling_size_MHz": 0.596, "highest_NQR_line_MHz": 0.298}, "K2": {"Vzz_1e21_V_per_m2": 0.24, "asymmetry": 0.0, "isotope": "39K", "quadrupole_coupling_size_MHz": 0.344, "highest_NQR_line_MHz": 0.172}, "Li": {"Vzz_1e21_V_per_m2": -0.01}, "Mn": {"Vzz_1e21_V_per_m2": 0.48, "asymmetry": 0.0, "isotope": "55Mn", "quadrupole_coupling_size_MHz": 3.82, "highest_NQR_line_MHz": 1.15}, "Cl1": {"Vzz_1e21_V_per_m2": 16.0, "asymmetry": 0.02, "Vzz_axis": "towards a neighbouring Mn", "isotope": "35Cl", "quadrupole_coupling_size_MHz": 31.6, "highest_NQR_line_MHz": 15.8}, "Cl2": {"Vzz_1e21_V_per_m2": 10.3, "asymmetry": 0.01, "Vzz_axis": "along its bonds to Li and Mn", "isotope": "35Cl", "quadrupole_coupling_size_MHz": 20.4, "highest_NQR_line_MHz": 10.2}}}, "structure": {"cell": {"a": 6.983, "c": 8.607}, "sites": [["K", "1a", 0, 0, 0], ["K", "2d", "1/3", "2/3", 0.3492], ["Li", "1b", 0, 0, 0.5], ["Mn", "2d", "1/3", "2/3", 0.827], ["Cl", "3e", 0.5, 0, 0], ["Cl", "6i", 0.1679, 0.8321, 0.6731]], "relaxed_in": "r²SCAN+U (U = 1.7 eV on Mn)", "starting_structure": "a calculated one from the Alexandria database"}, "ground_state": {"method": "r²SCAN+U", "program": "dft", "energy_above_hull_meV_per_atom": 18, "magnetic_order": "ferromagnetic"}, "notes_on_the_results": {"notes": ["By Löwdin's projections, Cl1's p orbital along the axis of Vzz holds 1.72 electrons, and the two across it 1.95 each on average; Cl2's p orbital along the axis of Vzz holds 1.79 electrons, and the two across it 1.95 each on average. These counts move charge from anions to cations, so they compare only between sites with like neighbours, and to about 0.03 electron. In our tests such counts followed large changes of a gradient, but not always those of about 10%.", "At K1, K2, Li and Mn, a coarser mesh of k-points may change the gradient by up to a quarter, or by 0.04 × 10²¹ V/m² where it is small.", "At Li the asymmetry comes out as 0.00, and 7Li's coupling and highest NQR line as 0.0068 and 0.0034 MHz. Only Vzz is given as a value, and it shows only that the gradient is near zero, since in a metal so small a one may be mostly the k-mesh's noise.", "The remaining notes are on the crystal's structure and ground state.", "The electrons with a U may settle in several states, and this is the lowest that a search found in this cell.", "The ground state's Fermi level lies about 0.3 eV below a gap of about 3.1 eV, with 1 hole between them for every 15 atoms.", "The crystal comes out as a metal with its U, which suits insulators: a U favours moments, and an order of charges or orbitals that would open a gap can be missed."]}, "run_times": {"this_property": ["r²SCAN+U single point with electric field gradients, 2 runs (15 atoms, spin-polarised): 37 s (288 k-points) and 44 s (486 k-points) on 16 vCPUs (Intel Xeon).", "r²SCAN+U single point (15 atoms, 288 k-points, spin-polarised): 32 s on 16 vCPUs (Intel Xeon).", "Together these used 30 vCPU-minutes."]}}